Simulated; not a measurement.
{"formula": "La2Ir2Cu", "space_group": "Immm", "property": "Mössbauer parameters", "of": {"nucleus": "193Ir"}, "method": {"name": "r²SCAN", "program": "dft", "known_error": "These runs use's own PAW data, which differ from the ground state's."}, "notes": ["Spin–orbit coupling is left out, which can move the gradients at and beside Ir. In our tests it moved some heavy elements' by next to nothing, and Bi's in Bi₂Se₃ by over half."], "structure": {"cell": {"a": 4.317, "b": 5.818, "c": 8.516}, "sites": [["La", "4i", 0, 0, 0.3042], ["Ir", "4g", 0, 0.247, 0], ["Cu", "2b", 0, 0.5, 0.5]], "relaxed_in": "r²SCAN", "starting_structure": "a calculated one from the Alexandria database"}, "values": {"sites": {"Ir": {"isomer_shift_mm_per_s": 1.68, "quadrupole_splitting_mm_per_s": 6.38, "Vzz_1e21_V_per_m2": 38.8, "asymmetry": 0.64, "Vzz_axis": "along c"}}}, "ground_state": {"method": "r²SCAN", "program": "dft", "energy_above_hull_meV_per_atom": 32, "magnetic_order": "none"}, "notes_on_the_results": {"notes": ["The parameters are for atoms at rest. Velocities are for the γ ray of 73 keV. The splitting has the sign of eQVzz, for the ground level's tabulated quadrupole moment Q of +751 mb (Stone, IAEA, INDC(NDS)-0833, 2021).", "By Löwdin's projections in the DFT code, Ir's d orbitals hold 8.14 electrons, and dxy + dx²−y² − (dxz + dyz)/2 − dz² is −0.07, with z along the axis of Vzz. These counts move charge from anions to cations, so they compare only between sites with like neighbours, and to about 0.03 electron. A positive imbalance makes Vzz more positive, but uneven p orbitals, which aren't counted, often outweigh it.", "The isomer shift is against Ir metal, from the density at the nucleus by a straight line that is fitted to the measured shifts of 7 sites. So few sites make the known error itself unsure, and five of them are complex ions, which we calculated in salts of our own choice."]}, "run_times": {"this_property": ["r²SCAN single point with electric field gradients (5 atoms, 4,000 k-points): 2.5 min on 4 vCPUs (Intel Xeon).", "r²SCAN single point with electric field gradients on a coarser k-mesh as a check (5 atoms, 1,728 k-points): 42 s on 4 vCPUs (Intel Xeon).", "r²SCAN single point (5 atoms, 864 k-points): 22 s on 4 vCPUs (AMD EPYC).", "Together these used 14 vCPU-minutes."]}}